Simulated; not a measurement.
{"formula": "Na2CaPuBr8", "space_group": "P2/m", "property": "relaxed structure and formation energy", "method": {"name": "r²SCAN+U (U = 1 eV on Pu)", "program": "dft", "known_error": "On 18 oxides and halides of Np and Pu in our tests, each left out of the fit of its elements' energies, it missed measured formation enthalpies by 0.04 eV per atom on average, but, partly against estimated enthalpies, it put some halides 0.05 to 0.27 too low."}, "notes": ["A learned potential took the relaxation's first steps, and DFT finished it. No distortion of lower symmetry was looked for, except any that an order of spins or orbitals brings, so the crystal may be unstable against one.", "The values with spin–orbit coupling rest on a further run, with no atom moved and the spins started along c. All the others leave it out.", "The hull is built from a list of measured and predicted phases of these elements, in the same method. Most of those were relaxed by a learned potential and then loosely by DFT, which in a few left the potential's cell as it was.", "The energies of the metals with a U, and of O₂, F₂ and Cl₂, each have a shift that is fitted to measured formation enthalpies.", "The density takes Pu's mass number as 244.", "A label such as Br1 counts that element's sites, in the structure's order.", "The formation energy is relative to bcc Na, fcc Ca, Pu's fitted energy and solid Br₂.", "Our list of phases has no other structure of this formula, so none was compared.", "The moments on plutonium are the spins alone, without the orbital moment, which opposes the spin and is usually as large or larger. The real moments on plutonium, and their order, may be quite different, or they may vanish.", "Plutonium has no stable isotope, so this crystal is radioactive.", "The formation energy isn't corrected for spin–orbit coupling.", "In our tests on NpO₂ and PuO₂, the gap in r²SCAN+U was 0.9 to 1.4 eV too narrow (against the measured gaps in McCleskey et al., J. Appl. Phys. 113, 013515, 2013).", "r²SCAN+U can choose the wrong magnetic order, or give one to a crystal that really has none."], "caution": "Some of these results are doubtful; see the notes after them.", "structure": {"cell": {"a": 6.6, "b": 8.703, "c": 6.983, "beta": 92.86}, "sites": [["Na", "2i", 0, 0.2373, 0], ["Ca", "1g", 0.5, 0, 0.5], ["Pu", "1h", 0.5, 0.5, 0.5], ["Br", "2m", 0.2378, 0, 0.1748], ["Br", "2n", 0.2453, 0.5, 0.1748], ["Br", "4o", 0.2723, 0.2648, 0.6531]], "relaxed_in": "r²SCAN+U (U = 1 eV on Pu)", "before_relaxation": {"source": "a calculated one from the Alexandria database", "space_group": "P2/m", "cell": {"a": 6.796, "b": 8.729, "c": 7.098, "beta": 94.27}, "sites": [["Na", "2i", 0, 0.237, 0], ["Ca", "1g", 0.5, 0, 0.5], ["Pu", "1h", 0.5, 0.5, 0.5], ["Br", "2m", 0.2372, 0, 0.1761], ["Br", "2n", 0.2455, 0.5, 0.178], ["Br", "4o", 0.2796, 0.2672, 0.6519]]}}, "values": {"formation_energy_eV_per_atom": -1.812, "energy_above_hull_meV_per_atom": 37, "band_gap_eV": 0.66, "gap_is_direct": true, "least_direct_gap_eV": 0.66, "density_g_per_cm3": 4.02, "volume_Å3_per_atom": 33.38, "magnetic_order": "ferromagnetic", "kind_of_order_is_decided_in_this_method": false, "net_moment_μB_per_formula_unit": 4.0, "band_gap_with_spin_orbit_eV": 0.72, "dimensions_of_bonding": 3, "is_polar": false, "nearest_neighbours_Å": {"Pu–Br": 2.76, "Ca–Br": 2.79, "Na–Br": 2.83}, "neighbours": {"Na": "6 Br (2 at 2.83, 2 at 3.02 and 2 at 3.10 Å) [NaBr₆ octahedron, angles 82 to 96°]", "Ca": "6 Br (2 at 2.79 and 4 at 2.98 Å) [CaBr₆ octahedron, angles 79 to 101°]", "Pu": "6 Br (2 at 2.76 and 4 at 2.78 Å) [PuBr₆ octahedron, angles 85 to 95°]", "Br1": "1 Ca at 2.79 Å and 2 Na at 2.83 Å", "Br2": "1 Pu at 2.76 Å and 2 Na at 3.02 Å", "Br3": "1 Pu at 2.78 Å, 1 Ca at 2.98 Å and 1 Na at 3.10 Å"}, "lowest_mixture_of_other_formulas": [{"formula": "Na2PuBr6", "space_group": "Pnnm", "share_of_atoms": 0.75, "formation_energy_eV_per_atom": -1.694, "structure_is_from": "Alexandria"}, {"formula": "CaBr2", "space_group": "R-3m", "share_of_atoms": 0.25, "formation_energy_eV_per_atom": -2.313, "structure_is_from": "Alexandria"}], "energy_above_that_mixture_meV_per_atom": 37}, "notes_on_the_results": {"notes": ["Through its 6 Br, Na shares edges with 2 Na, and corners with 4 Ca and 4 Pu. Through its 6 Br, Ca shares edges with 2 Pu, and corners with 8 Na. Through its 6 Br, Pu shares edges with 2 Ca, and corners with 8 Na.", "The CaBr₂ in the mixture lies 8 meV per atom below a measured form, which is in space group Pnnm (COD 4031227).", "The magnetic order is undecided, since the lowest states are too close to rank with confidence.", "An order of the f orbitals strains the crystal by up to 0.7% and shifts atoms by up to 0.04 Å, which is averaged out in the structure that is given.", "Occupations of the f shells' natural orbitals, out of 1 for each spin, with U = 1 eV on Pu: Pu, majority 0.99 × 4, 0.24, 0.23, 0.09 and minority 0.11 × 2, 0.08, 0.03 × 3, 0.00. These 5f orbitals are found without spin–orbit coupling, which would mix them, so the real states are combinations of them.", "The electrons with a U may settle in several states, and this is the lowest that a search found in this cell. The orbitals with a U have less symmetry than the starting structure, and the atoms were free to follow.", "The band gap is direct, at the zone-boundary point k = (0.5, 0.5, 0). Both edges of the gap belong to the majority spin. The valence bands are as high at the zone-boundary point k = (0.5, 0, 0), to within 0.01 eV. Here k is in the reciprocal axes of the conventional cell."]}, "run_times": {"relaxation_and_ground_state": ["The learned potential PET-OMat, first guess at the structure, which DFT may not use (12 atoms): 11 s on 4 vCPUs (AMD EPYC).", "r²SCAN+U single point, 6 runs (12 atoms, spin-polarised): from 46 s (18 k-points, light settings) to 3.1 min (24 k-points) on 4 vCPUs (Intel Xeon), summing to 9.2 min.", "r²SCAN+U single point, 11 runs (spin-polarised): from 18 s (24 atoms, 24 k-points, light settings) to 1.7 min (12 atoms, 128 k-points) on 16 vCPUs, summing to 8.4 min.", "r²SCAN+U search for the lowest filling of the orbitals, 3 runs (12 atoms, 8 k-points, spin-polarised, light settings): 45 s to 2.1 min each on 4 vCPUs (Intel Xeon), summing to 4.0 min.", "r²SCAN+U relaxation, 5 runs (spin-polarised): from 82 s (12 atoms, 48 k-points, 7 steps) to 3.2 min (24 atoms, 48 k-points, 2 steps) on 16 vCPUs, summing to 10 min.", "r²SCAN+U single point with band energies, 3 runs (12 atoms, spin-polarised): from 35 s (36 k-points, bands at 18 k-points) to 1.8 min (96 k-points, bands at 191 k-points) on 16 vCPUs (Intel Xeon), summing to 4.0 min.", "r²SCAN+U+SOC single point with band energies (12 atoms, 36 k-points, bands at 18 k-points): 4.0 min on 16 vCPUs (Intel Xeon).", "Together these used 8.0 vCPU-hours."]}}